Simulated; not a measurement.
{"formula": "Y2Ti2O7", "space_group": "Fd-3m", "property": "the gap in a hybrid whose share of exact exchange follows the crystal's screening", "method": {"name": "a dielectric-dependent hybrid, starting from the crystal as relaxed in r²SCAN", "program": "dft", "run_in": "DD-r²SCANH with spin–orbit coupling", "in_general": "DD-r²SCANH is r²SCAN with a share 1/ε∞ of exact exchange at every range. Elements beyond Ni bring spin–orbit coupling, except beside some lanthanides. Zero-point motion, narrowing wide gaps by up to 1 eV, is omitted. Allowing for both, over 39 solids (Riemelmoser et al., 2026, Nat. Commun. 17, 8323) its mean error was 0.1 eV for gaps under 4.5 eV and 0.4 above. HSE06 rivals it only below 2 eV. The DFT code gives the permittivity and the levels, and our own scripts find the band edges among them.", "caveats": ["This hybrid has no fitted number, but its authors chose r²SCAN as its base by agreement with measured band gaps, and this crystal may have been among those compared."]}, "notes": ["The DFT code calculated the crystal as relaxed in r²SCAN, with no atom moved, in the dielectric-dependent hybrid DD-r²SCANH, which here is r²SCAN with 18.6% exact exchange at every range.", "That share is the inverse of the electronic permittivity, which by perturbation theory in r²SCAN is 5.38."], "structure": {"origin_choice": 2, "cell": {"a": 10.095}, "sites": [["Y", "16c", 0, 0, 0], ["Ti", "16d", 0.5, 0.5, 0.5], ["O", "8a", 0.125, 0.125, 0.125], ["O", "48f", 0.4204, 0.125, 0.125]], "relaxed_in": "r²SCAN", "starting_structure": "a measured one from the Crystallography Open Database"}, "values": {"band_gap_by_DD-r²SCANH_in_eV": 4.96, "excess_of_the_least_direct_gap_over_the_band_gap_by_DD-r²SCANH_in_eV": 0, "electronic_permittivity_by_r²SCAN": 5.38}, "notes_on_the_results": {"notes": ["Band gap in DD-r²SCANH, with spin–orbit coupling: 4.96 eV, direct, at Γ. Without the coupling the band gap is 4.97 eV, and indirect."]}, "run_times": {"this_calculation": ["r²SCAN DFPT permittivity and Born charges with their ground state (22 atoms, 4×4×4 k-mesh, 6×6×6 k-mesh for the field's response in a reduced basis): 2.3 min on 16 vCPUs (Intel Xeon).", "r²SCAN-based global hybrid single point with band energies (22 atoms, 3×3×3 k-mesh, bands at 5 k-points): 70 s on 16 vCPUs (Intel Xeon).", "r²SCAN+SOC single point with band energies (22 atoms, 3×3×3 k-mesh, with a search for the band edges over many further k-points): 2.1 min on 16 vCPUs (AMD EPYC).", "r²SCAN-based global hybrid+SOC single point with band energies (22 atoms, 3×3×3 k-mesh, bands at 1 k-point): 80 s on 32 vCPUs (AMD EPYC).", "Together these used 2.2 vCPU-hours."]}}